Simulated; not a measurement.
{"formula": "C18H15FN2O2", "space_group": "P-1", "property": "band gap", "method": {"name": "HSE06, without phonons or spin–orbit coupling, but for the values that name the coupling", "program": "dft", "known_error": ""}, "notes": ["HSE06's band edges were sought on its k-mesh, at points where the ground state's bands lie at or near their edges, and where its own levels pointed to a narrower gap. So a place that symmetry doesn't fix is usually taken from those bands, and is only rough.", "Coordinates of k are in the reciprocal axes of the conventional cell."], "values": {"band_gap_eV": 3.84, "gap_type": "indirect", "valence_top_at": "zone-boundary point k = (0.5, 0, 0)", "conduction_bottom_at": "zone-boundary point k = (0, 0.5, −0.5)", "least_direct_gap_eV": 3.93, "least_direct_gap_at": "near k = (0.21, 0.29, −0.12)", "band_gap_with_spin_orbit_eV": 3.84}, "structure": {"cell": {"a": 7.548, "b": 9.326, "c": 10.817, "alpha": 106.42, "beta": 91.85, "gamma": 101.17}, "sites": [["C", "2i", 0.0256, 0.2444, 0.2301], ["C", "2i", 0.0546, 0.7378, 0.6539], ["C", "2i", 0.0772, 0.8432, 0.8856], ["C", "2i", 0.0818, 0.8828, 0.3385], ["C", "2i", 0.1594, 0.644, 0.2541], ["C", "2i", 0.2078, 0.5404, 0.1377], ["C", "2i", 0.2216, 0.3191, 0.229], ["C", "2i", 0.2355, 0.8053, 0.6525], ["C", "2i", 0.2335, 0.5601, 0.0171], ["C", "2i", 0.2588, 0.9102, 0.8864], ["C", "2i", 0.2829, 0.4262, 0.9443], ["C", "2i", 0.295, 0.4744, 0.7304], ["C", "2i", 0.3339, 0.8878, 0.7691], ["C", "2i", 0.3229, 0.3839, 0.8094], ["C", "2i", 0.3277, 0.4315, 0.6009], ["C", "2i", 0.387, 0.2506, 0.7564], ["C", "2i", 0.3878, 0.2969, 0.5481], ["C", "2i", 0.4181, 0.2073, 0.6268], ["H", "2i", 0.0256, 0.1716, 0.6145], ["H", "2i", 0.0218, 0.3311, 0.437], ["H", "2i", 0.0157, 0.857, 0.9765], ["H", "2i", 0.0354, 0.9648, 0.2981], ["H", "2i", 0.2003, 0.9391, 0.4079], ["H", "2i", 0.22, 0.6595, 0.9888], ["H", "2i", 0.2735, 0.3994, 0.3232], ["H", "2i", 0.2975, 0.7895, 0.5621], ["H", "2i", 0.2446, 0.5777, 0.7697], ["H", "2i", 0.3058, 0.2342, 0.2027], ["H", "2i", 0.3395, 0.9786, 0.9756], ["H", "2i", 0.3041, 0.5031, 0.5411], ["H", "2i", 0.4126, 0.183, 0.8186], ["H", "2i", 0.4111, 0.2624, 0.4465], ["H", "2i", 0.4676, 0.1032, 0.5875], ["O", "2i", 0.1302, 0.7715, 0.2303], ["O", "2i", 0.1473, 0.6202, 0.3586], ["N", "2i", 0.2441, 0.4012, 0.1327], ["N", "2i", 0.2882, 0.3303, 0.0163], ["F", "2i", 0.5124, 0.9495, 0.7688]], "relaxed_in": "r²SCAN+rVV10", "starting_structure": "a measured one from the Crystallography Open Database"}, "ground_state": {"method": "r²SCAN+rVV10", "program": "dft", "energy_above_hull_meV_per_atom": 245, "band_gap_eV": 3.07, "magnetic_order": "none"}, "notes_on_the_results": {"notes": ["Spin–orbit coupling doesn't change the gap in r²SCAN on this structure, and so is taken not to change HSE06's.", "The remaining notes are on the crystal's structure and ground state.", "Its volume ends 8% smaller than in the measured structure from which it began. The calculation leaves out thermal and zero-point expansion."]}, "run_times": {"this_property": ["HSE06 single point with band energies (76 atoms, 8 k-points, bands at 5 k-points): 34 s on 32 vCPUs (Intel Xeon).", "r²SCAN single point, 2 runs (76 atoms): 19 s (18 k-points) and 32 s (60 k-points) on 16 vCPUs (Intel Xeon).", "r²SCAN single point with band energies, 2 runs (76 atoms, 18 k-points): 34 s (bands at 59 k-points) and 56 s (bands at 81 k-points) on 16 vCPUs (Intel Xeon).", "r²SCAN+SOC single point with band energies (76 atoms, 18 k-points, with a search for the band edges over many further k-points): 76 s on 16 vCPUs (Intel Xeon).", "Together these used 76 vCPU-minutes.", "Of these, the runs added for a study of the band edges with spin–orbit coupling (methods run: r²SCAN, r²SCAN+SOC) used 58 vCPU-minutes.", "A calculation may also rest on runs that weren't added for it."]}}